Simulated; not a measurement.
{"formula": "In6MoO12", "space_group": "R-3", "property": "point defect", "of": {"defect": "Mg on In's site"}, "method": {"name": "r²SCAN supercell at one k-point, searched from several starting structures in PBEsol, relaxed in VASP, given its energies by single points in our DFT code, corrected for its size, and set against HSE06's band edges", "program": "VASP 6.6.1 for the supercells' structures, with our DFT code for their energies, our DFT code for the band edges and the permittivity, and pydefect 0.10.1 for the correction", "known_error": "Twenty-four acceptors' levels were 0.26 eV from measured ones on average, and mostly too deep, and localised holes were up to 0.8 eV too deep; formation energies were 0.5 eV off for Schottky and Frenkel pairs, nearly all in halides, and a like calculation of neutral oxygen vacancies was 0.8 eV off. All those tests but the oxygen vacancies' had VASP's energies for the supercells, and not our DFT code's. The cells weren't relaxed again in our DFT code, which would usually change the energies only slightly."}, "notes": ["Charges from +1 to −1 were calculated, in a supercell of 76 atoms whose images lie 9.5 Å apart. There, at one mean-value k-point, away from Γ, VASP relaxed nine defect structures with PBEsol, and then, with r²SCAN, the best at each charge that the defect held. A relaxation stops, often at its first step in the second functional, once it is predicted to gain under 4 meV more in the first or 8 meV in the second, and that gain is counted. One that runs out of steps may have up to 50 meV left. The size correction (after Kumagai and Oba) uses a static permittivity of 21 to 99 by axis.", "This Mg has no valence electron left to give once the defect's charge is −1, so at +1 the further holes are on the host's atoms. Only the nearest neighbours are listed, so longer bonds may be left out. In such a compound of Mo, HSE06's gap may be too wide as well as too narrow, and the levels' depths err with it. The edges' error also passes into the formation energies of charged states, and of those with a shallow or localised carrier.", "The remaining notes are on the crystal's structure and ground state.", "The gap in r²SCAN is typically 20 to 30% too narrow, by our tests."], "caution": "Some of these results are doubtful; see the notes after them.", "values": {"host_band_gap_eV": 3.67, "stable_charges": [1, 0, -1], "transition_levels": [{"charges": "+1/0", "above_valence_band_eV": null, "below_conduction_band_eV": null}, {"charges": "0/-1", "above_valence_band_eV": null, "below_conduction_band_eV": null}], "formation_energy_with_fermi_level_at_valence_band_top_eV": {"+1": null, "0": null, "-1": 3.17}, "formation_energy_with_fermi_level_in_mid_gap_eV": 1.34, "growth_for_these_energies": {"favours_the_defect": "most", "chemical_potentials_from_elements_at_0_K_eV": {"Mg": -5.35, "In": -2.98}, "in_equilibrium_with": ["the phases into which the crystal would decompose, in its place", "O₂ gas at 1000 K and 1 bar", "solid In₂O₃ from the Materials Project", "solid In₂Mo₃O₁₂ from the Materials Project", "solid MgMoO₄ from the Materials Project"]}, "unpaired_electrons": {"+1": null, "0": 1, "-1": 0}}, "structure": {"cell": {"a": 9.508, "c": 8.951}, "sites": [["In", "18f", 0.0336, 0.2497, 0.6445], ["Mo", "3a", 0, 0, 0], ["O", "18f", 0.0172, 0.1768, 0.8814], ["O", "18f", 0.0195, 0.2187, 0.3946]], "relaxed_in": "r²SCAN", "starting_structure": "a calculated one from the Alexandria database"}, "ground_state": {"method": "r²SCAN", "program": "our DFT code", "energy_above_hull_meV_per_atom": 32, "magnetic_order": "none"}, "notes_on_the_results": {"notes": ["Aligned by the mean electrostatic potential, HSE06's valence-band top lies 0.74 eV below r²SCAN's, and its conduction-band bottom 0.20 eV above r²SCAN's, whose gap is 2.73 eV with the supercell's settings. Unless it is said below, a deep level stays put while those edges move, so its depth changes by that edge's shift.", "The formation energies and levels are from single points in our DFT code with r²SCAN, at the same k-point, on the structures that VASP relaxed: the perfect cell's and the defect's at charges of +1 and −1, and also as the trapped hole distorts it. The elements' energies are our DFT code's too, as the chemical potentials are. The structures, the spins, the orbitals that decide which states count and the relaxation that follows a capture are VASP's. So are r²SCAN's own gap and band edges above, and the energy by which the perfect crystal traps a carrier, which therefore compares only roughly with the energies here.", "At a charge of −1, it has 5 O at 2.01 to 2.15 Å, where In had 6 O at 2.07 to 2.29 Å (of which 1 O is now 2.57 Å away). At a charge of +1, it has 6 O at 1.95 to 2.40 Å, where In had 6 O at 2.07 to 2.29 Å, and lies 0.3 Å off the site, and two O have formed a bond of 1.56 Å. At a charge of 0 the defect has the localised hole. 65% of its orbital is on one O, with 22% on another O nearby. The first O's bond to Mo, of 1.81 Å, lengthens by 0.28 Å, its bond to In, of 2.21 Å, hardly changes, and its bond to Mg, of 2.57 Å, lengthens by 0.29 Å. The O moves 0.41 Å relative to those neighbours.", "These energies put the crystal 32 meV per atom above its competing phases of other formulas, so it is taken as level with them, which narrows the chemical potentials' range or fixes them.", "The following capture's numbers are only for information, and aren't settled, since the energy of one of its two charges isn't. At a charge of 0 the defect can capture an electron from the conduction-band bottom, which frees 2.79 eV. The atoms then move, by 4.6 amu^½ Å in mass-weighted distance, and give 1.50 eV to phonons, so the emission peaks at 1.28 eV. Of that relaxation, 0.35 eV is the correction for the cell's size, mostly for the ions' polarisation beyond it. The motion and its forces are only those within the cell. By the forces that set off that motion, the phonons' mean energy is 46 meV, and so the Huang–Rhys factor is 33. That makes the band 0.62 eV wide at half its height in the cold, and 0.73 eV at 300 K. The two states' parabolas cross 0.27 eV up, which is the classical barrier to capture without light. Any error in HSE06's gap passes into these energies.", "A hole traps itself beside it by 0.89 eV, and in the perfect crystal by 0.85 eV, both by VASP, so the defect hardly binds it, and the energy and levels at a charge of 0 aren't counted.", "These numbers aren't settled, and are only for information. With the Fermi level at the valence-band top, the formation energy came out at 2.29 eV at a charge of 0. A localised carrier's energy is from an orbital of the distorted cell without it, and moves with its band edge from r²SCAN to HSE06.", "O₂ is taken as no richer than at 1000 K and 1 bar, and all else is at 0 K. With the Fermi level less than 0.50 eV below the conduction-band bottom its energy is below zero, so it would form until it had pushed the Fermi level back.", "With two or more holes, this defect may have a lower structure than the search found, since two O atoms can then bond, and not every pair was tried. So the values that this is likeliest to change aren't given, and the others are for the structures that were found."]}, "run_times": {"this_property": ["Our DFT code, r²SCAN single point (19 atoms, 54 k-points): 9 s on 4 vCPUs (Intel Xeon 6975P-C).", "Our DFT code, HSE06 single point with band energies (19 atoms, 54 k-points, bands at 3 k-points): 57 s on 16 vCPUs (AMD EPYC).", "Our DFT code, r²SCAN single point with band energies (19 atoms, 100 k-points, bands at 4 k-points): 5 s on 16 vCPUs (Intel Xeon).", "Our DFT code, r²SCAN DFPT Γ-point phonons, permittivity and Born charges with their ground state (19 atoms, 81 k-points, further k-points of its own for the field's response): 62 s on 16 vCPUs (AMD EPYC).", "Our DFT code, r²SCAN DFPT Γ-point phonons with their ground state (19 atoms, 275 k-points): 84 s on 16 vCPUs (AMD EPYC).", "pydefect, finite-size charge corrections, 18 runs: 2 to 5 s each on 4 vCPUs, summing to 48 s.", "Our DFT code, r²SCAN single point, 4 runs (76 atoms, 1 k-point): from 23 s to 25 s (both of those: charged cell) on 4 vCPUs (Intel Xeon), summing to 97 s.", "Our DFT code, r²SCAN single point with band energies (19 atoms, 100 k-points, bands at 14 k-points): 23 s on 4 vCPUs (Intel Xeon).", "Its runs, timed or not, include those on the perfect crystal, and any on an element, but not those behind its hull of competing phases."]}}